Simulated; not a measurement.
{"formula": "K3Pm2BiSe6", "space_group": "C2/m", "property": "relaxed structure and formation energy", "method": {"name": "r²SCAN+rVV10", "program": "Our DFT code, and our DFT code for spin–orbit coupling"}, "notes": ["A learned potential took the relaxation's first steps, and DFT finished it. No distortion of lower symmetry was looked for, except any that an order of spins or orbitals brings, so the crystal may be unstable against one.", "The values with spin–orbit coupling rest on a further run, with no atom moved. All the others leave it out. In our tests on four compounds of Pb, formation energies lay 0.12 eV per atom below measured enthalpies on average without the coupling, and 0.03 below with it.", "The hull is built from a list of measured and predicted phases of these elements, in the same method. Most of those were relaxed by a learned potential and then loosely by DFT, which in a few left the potential's cell as it was.", "The density takes Pm's mass number as 145.", "A label such as K1 counts that element's sites, in the structure's order.", "The formation energy is relative to bcc K, double hcp Pm, rhombohedral Bi and trigonal Se.", "Our list of phases has no other structure of this formula, so none was compared.", "Pm is calculated as trivalent, with its 4f electrons held in the core, so their moment and levels are left out. Its PAW file is pslibrary's, regenerated with an added f projector that was set by agreement with VASP.", "Promethium has no stable isotope, so this crystal is radioactive.", "Without spin–orbit coupling, the gap in r²SCAN+rVV10 of a compound of Pb, Bi or Po can be far wider than the real one, as it is in PbTe and Bi₂Te₃.", "With spin–orbit coupling a gap in r²SCAN+rVV10 is usually too narrow, so it needn't be nearer the real one than the gap without."], "structure": {"cell": {"a": 7.412, "b": 12.838, "c": 7.962, "beta": 108.07}, "sites": [["K", "2a", 0, 0, 0], ["K", "4g", 0, 0.3346, 0], ["Pm", "4h", 0, 0.1668, 0.5], ["Bi", "2d", 0, 0.5, 0.5], ["Se", "4i", 0.2368, 0, 0.7135], ["Se", "8j", 0.2384, 0.3329, 0.7139]], "relaxed_in": "r²SCAN+rVV10", "before_relaxation": {"source": "a calculated one from the Alexandria database", "space_group": "C2/m", "cell": {"a": 7.488, "b": 12.969, "c": 8.102, "beta": 107.94}, "sites": [["K", "2a", 0, 0, 0], ["K", "4g", 0, 0.3347, 0], ["Pm", "4h", 0, 0.1668, 0.5], ["Bi", "2d", 0, 0.5, 0.5], ["Se", "4i", 0.2352, 0, 0.7102], ["Se", "8j", 0.2376, 0.3326, 0.7106]]}}, "values": {"formation_energy_eV_per_atom": -1.671, "energy_above_hull_meV_per_atom": 0, "band_gap_eV": 2.71, "gap_is_direct": false, "least_direct_gap_eV": 2.98, "density_g_per_cm3": 5.03, "volume_Å3_per_atom": 30.01, "magnetic_order_without_4f_moments": "none", "formation_energy_with_spin_orbit_eV_per_atom": -1.645, "band_gap_with_spin_orbit_eV": 2.33, "least_direct_gap_with_spin_orbit_eV": 2.36, "dimensions_of_bonding": 3, "is_polar": false, "nearest_neighbours_Å": {"Pm–Se": 2.95, "Bi–Se": 2.96, "K–Se": 3.28}, "neighbours": {"K1": "6 Se (2 at 3.28 and 4 at 3.29 Å) [KSe₆ octahedron, angles 81 to 99°]", "K2": "6 Se (2 at 3.28 and 4 at 3.29 Å) [KSe₆ octahedron, angles 81 to 99°]", "Pm": "6 Se at 2.95 Å [PmSe₆ octahedron]", "Bi": "6 Se at 2.96 Å [BiSe₆ octahedron]", "Se1": "2 Pm at 2.95 Å, 1 Bi at 2.96 Å and 3 K at 3.28 Å", "Se2": "2 Pm at 2.95 Å, 1 Bi at 2.96 Å and 3 K at 3.29 Å"}, "lowest_mixture_of_other_formulas": [{"formula": "KPmSe2", "space_group": "R-3m", "share_of_atoms": 0.667, "formation_energy_eV_per_atom": -2.043, "structure_is_by_analogy": true}, {"formula": "KBiSe2", "space_group": "R-3m", "share_of_atoms": 0.333, "formation_energy_eV_per_atom": -0.928}], "energy_above_that_mixture_meV_per_atom": 0}, "notes_on_the_results": {"notes": ["Through its 6 Se, Pm shares edges with 3 Pm and 3 Bi. Through its 6 Se, Bi shares edges with 6 Pm. That count leaves out K.", "Formation energies here have false steps from one lanthanide to the next. The energy above the hull mostly cancels these steps. These calculations overstate the lanthanides' contraction. In our r²SCAN tests against measured cells, insulators' volumes were typically 2% too large with Pr or Nd and 1 to 2% too small with Dy to Tm, against 0.5% too large with Y, La or Lu.", "No moments survive from a start with parallel spins.", "The band gap is indirect, from a point near k = (0.2, 0, −0.08) to the zone-boundary point k = (0, 1, 0). The least direct gap lies at a point near k = (0, 0.73, 0). Here k is in the reciprocal axes of the conventional cell.", "The earlier builds can't add it with PAW files that hold 4f electrons in the core. The two runs' gaps are 2.34 eV with the coupling and 2.71 eV without it, and the gap that is given adds that change to the ground state's own."], "on_the_method": {"known_error": "On compounds with a large volume per atom in our tests, it missed measured formation enthalpies by 0.06 eV per atom and volumes by 1.7% on average. Its competing phases and elements may have used any of our builds. Put on one zero, their energies agreed within 0.13 meV per atom in nine of ten, but about one magnetic run in fifty ended in another state."}}, "run_times": {"relaxation_and_ground_state": ["The learned potential PET-OMat, first guess at the structure, which DFT may not use (12 atoms): 13 s on 4 vCPUs (AMD EPYC).", "Our DFT code, r²SCAN+rVV10 single point (12 atoms, 3×3×3 k-mesh, spin-polarised): 22 s on 4 vCPUs (Intel Xeon).", "Our DFT code, r²SCAN+rVV10 single point (12 atoms, 5×5×5 k-mesh): 14 s on 16 vCPUs (Intel Xeon).", "Our DFT code, r²SCAN+rVV10 relaxation (12 atoms, 3×3×3 k-mesh, 5 steps): 16 s on 16 vCPUs (Intel Xeon).", "Our DFT code, r²SCAN+rVV10 single point with band energies, 3 runs (12 atoms, 3×3×3 k-mesh): from 11 s (bands at 62 k-points) to 17 s (bands at 70 k-points) on 16 vCPUs (Intel Xeon), summing to 40 s.", "Our DFT code, r²SCAN+rVV10 single point with band energies (12 atoms, 3×3×3 k-mesh, bands at 13 k-points): 31 s on 4 vCPUs (Intel Xeon).", "Our DFT code, r²SCAN+rVV10+SOC single point with band energies (12 atoms, 3×3×3 k-mesh, bands at 13 k-points, with a search for the band edges over many further k-points): 85 s on 4 vCPUs (Intel Xeon).", "Together these used 29 vCPU-minutes."]}}